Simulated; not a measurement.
{"formula": "HgCd3Te4", "space_group": "P-43m", "property": "point defect", "of": {"defect": "F on Te's site"}, "method": {"name": "HSE06 supercell at one k-point, with the atoms held where r²SCAN+rVV10 left them after a search in PBEsol, and corrected for its size", "program": "VASP 6.6.1, with our DFT code for the band gap and the permittivities, and pydefect 0.10.1 for the correction", "known_error": "Twenty donors' levels were 0.13 eV from measured ones on average, but the eight deeper than 0.1 eV were 0.3 off and the worst 1.2."}, "notes": ["Charges from +1 to −1 were calculated, in a supercell of 48 atoms whose images lie 11.3 Å apart. There, at one mean-value k-point, away from Γ, VASP relaxed ten defect structures with PBEsol, and then, with r²SCAN+rVV10, the best at each charge that the defect held. A relaxation stops, often at its first step in the second functional, once it is predicted to gain under 4 meV more in the first or 8 meV in the second, and that gain is counted. One that runs out of steps may have up to 50 meV left. The size correction (after Kumagai and Oba) uses a static permittivity of 13.2.", "Only the nearest neighbours are listed, so longer bonds may be left out.", "The remaining notes are on the crystal's structure and ground state.", "The ground state's two gaps alone don't show whether spin–orbit coupling has inverted the bands.", "Without spin–orbit coupling, a narrow gap in r²SCAN+rVV10 of a compound of Sb, Te, Hg or Tl can be too wide as well as too narrow.", "With spin–orbit coupling a gap in r²SCAN+rVV10 is usually too narrow, unless the bands are inverted, so it needn't be nearer the real one than the gap without."], "caution": "Some of these results are doubtful; see the notes after them.", "structure": {"cell": {"a": 6.519}, "sites": [["Hg", "1a", 0, 0, 0], ["Cd", "3c", 0, 0.5, 0.5], ["Te", "4e", 0.2506, 0.2506, 0.2506]], "relaxed_in": "r²SCAN+rVV10", "starting_structure": "an ordered model of a disordered alloy, made by putting other elements into a structure from the Materials Project or the Crystallography Open Database and relaxing it with the learned potential PET-OMat"}, "values": {"host_band_gap_eV": 1.12, "stable_charges": [1, -1], "transition_levels": [{"charges": "+1/-1", "above_valence_band_eV": 1.01, "below_conduction_band_eV": 0.11}]}, "ground_state": {"method": "r²SCAN+rVV10", "program": "our DFT code", "energy_above_hull_meV_per_atom": 4, "magnetic_order": "none"}, "notes_on_the_results": {"notes": ["VASP then ran HSE06 on three of the defect's structures and on the perfect cell, with the atoms held. Those are the states that were stable in r²SCAN or might become so, and the hybrid hasn't tested any other charge. The valence-band top is the perfect cell's highest level, moved by r²SCAN's step from its k-point to the true top, and the gap of 1.1 eV is HSE06's by our DFT code. These values leave out spin–orbit coupling, which narrows the ground state's gap by 0.26 eV.", "As the Fermi level rises through the gap, the defect's charge goes from +1 to −1. (+1/−1) lies 1.01 eV above the valence-band top and 0.11 eV below the conduction-band bottom. It takes more than one electron at once (negative U), and there the charge 0 lies 0.11 eV higher by a hydrogen-like estimate.", "Counting from the valence-band top, the study from r²SCAN+rVV10's energies, in the same gap, has (+1/−1) at 0.80 eV.", "At a charge of +1, it has 3 Cd at 2.34 to 2.45 Å, where Te had 3 Cd at 2.82 Å and 1 Hg at 2.83 Å, and lies 0.6 Å off the site. At a charge of −1, it has 2 Cd at 2.21 Å and 1 Hg at 2.93 Å, where Te had 3 Cd at 2.82 Å and 1 Hg at 2.83 Å, and lies 1.3 Å off the site, and one Hg atom has moved 1.7 Å towards the defect's site.", "The level (+1/−1) lies so near the conduction-band bottom that the charge −1 may not be stable.", "Another form of this crystal is 1 meV per atom lower, so this one may be unstable to a distortion that this supercell can't hold."]}, "run_times": {"this_property": ["Our DFT code, r²SCAN single point, 2 runs (8 atoms): 6 s (32 k-points) and 10 s (128 k-points) on 4 vCPUs (AMD EPYC).", "Our DFT code, r²SCAN single point with band energies, 3 runs (8 atoms, 5×5×5 k-mesh): from 9 s (bands at 2 k-points) to 16 s (bands at 36 k-points) on 4 vCPUs (AMD EPYC), summing to 35 s.", "Our DFT code, HSE06 single point (8 atoms, 54 k-points): 28 s on 16 vCPUs (AMD EPYC).", "Our DFT code, r²SCAN DFPT Γ-point phonons, permittivity and Born charges with their ground state (8 atoms, 128 k-points, 128-point k-mesh for the density and further k-points of its own for the field's response): 70 s on 16 vCPUs (AMD EPYC).", "pydefect, finite-size charge corrections, 12 runs: 2 to 4 s each on 4 vCPUs (AMD EPYC), summing to 32 s.", "Its runs, timed or not, include those on the perfect crystal, and the semilocal search for the defect's structures."]}}